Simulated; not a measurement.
{"formula": "CuO", "space_group": "P4_2/mmc", "property": "a first look at the phonon spectrum and its stability", "method": {"name": "harmonic phonons in a learned potential, starting from the crystal as relaxed in r²SCAN", "program": "the learned potential PET-OMat", "settings": {"potential": "PET-OMat"}, "run_in": "PET-OMat", "by_quantity": ["standard entropy: PET-OMat, harmonic, on a structure that the potential relaxed and DFT didn't, at 298 K", "heat capacity: PET-OMat, harmonic, at constant volume, on a structure that the potential relaxed and DFT didn't, at 298 K", "highest phonon at Γ without LO–TO splitting: PET-OMat, harmonic, on a structure that the potential relaxed and DFT didn't"], "in_general": "The potential, and not DFT, relaxes the crystal. Force constants come from moving each atom in a supercell. A potential has no electric fields or spins, so the LO–TO splitting is missing. In PET-MAD, 14 of 217 non-magnetic crystals known at room temperature have imaginary modes, and nine in ten of the stable ones' entropies lie within 8% of measured ones (CRC Handbook; Robie and Hemingway, 1995). The potential gives the forces, and no DFT is run. Our own scripts relax the crystal, and find the force constants and frequencies at the calculated wavevectors. phonopy interpolates, and the scripts sum over its modes."}, "notes": ["Dispersion: every mode's frequency in cm⁻¹ along three lines from Γ, in the reciprocal axes of the conventional cell, up to the wave that doubles the primitive cell. A point with * is interpolated."], "values": {"has_no_imaginary_phonon_by_a_learned_potential": true, "lowest_optical_phonon_at_Γ_(negative_if_imaginary)_by_a_learned_potential_in_cm⁻¹": 165, "highest_phonon_at_Γ_without_the_LO_shift_by_a_learned_potential_in_cm⁻¹": 518, "lowest_phonon_among_the_waves_that_double_the_cell_(negative_if_imaginary)_by_a_learned_potential_in_cm⁻¹": 45, "most_imaginary_phonon_(negative_or_0_if_there_is_none)_by_a_learned_potential_in_cm⁻¹": 0, "top_of_the_phonon_spectrum_by_a_learned_potential_in_cm⁻¹": 604, "mean_phonon_frequency_by_a_learned_potential_in_cm⁻¹": 296, "ratio_of_the_lowest_phonon_gap's_upper_edge_to_its_lower_(1_if_there_is_no_gap)_by_a_learned_potential": 1, "zero-point_energy_by_a_learned_potential_in_meV_per_atom": 55.0, "vibrational_entropy_at_298_K_by_a_learned_potential_in_J/(K·mol_of_atoms)": 22.8, "harmonic_heat_capacity_at_298_K_by_a_learned_potential_in_J/(K·mol_of_atoms)": 20.6}, "structure": {"cell": {"a": 2.894, "c": 5.141}, "sites": [["Cu", "2c", 0, 0.5, 0], ["O", "2e", 0, 0, 0.25]], "relaxed_in": "r²SCAN", "starting_structure": "a measured one from the Crystallography Open Database"}, "notes_on_the_results": {"notes": ["Harmonic phonons in the learned potential PET-OMat, which learned PBE, from moving each atom in a supercell at least 15 Å across. The potential itself relaxed the crystal, to 11.08 Å³ per atom, and every value here is for that structure, which DFT didn't relax. The potential has no electric fields, so a polar insulator's LO–TO splitting is missing, and the top of its spectrum may be too low. PET-OMat takes no spins as input, and learned mostly from parallel ones.", "Stability: no mode is imaginary at the wavevectors that were calculated, and the interpolation finds none between them, though it can miss a weak instability to a uniform strain.", "At Γ the optical modes are at 165 (×2), 289, 297 (×2), 450 (×2), 493 and 518 cm⁻¹. The whole spectrum's top is 604 cm⁻¹.", "On the zone's boundary, where a wave doubles the cell, the lowest mode at each point is 45 cm⁻¹ at Z, 63 cm⁻¹ at X, 78 cm⁻¹ at R, 117 cm⁻¹ at M and 132 cm⁻¹ at A. The softest has 66% of its kinetic energy on Cu and 34% on O, and moves the atoms mostly perpendicular to c. O moves furthest.", "The spectrum has no gap wider than 6 cm⁻¹.", "The mean frequency is 296 cm⁻¹. By element it is 197 for Cu and 394 for O. At 298 K the root-mean-square displacement along one axis, averaged over all directions, is 0.090 Å for Cu and 0.097 Å for O.", "The zero-point energy is 55.0 meV per atom, and the vibrational free energy, with it, is 22 meV per atom at 298 K, −76 at 600 K and −263 at 1000 K. At 298 K the entropy is 22.8 and the heat capacity at constant volume 20.6 J/(K·mol of atoms), which is 82% of 3R. These leave out anharmonicity, thermal expansion and any part of the electrons or spins.", "Along (ζ, 0, 0), ζ = 0: 0 (×3), 165 (×2), 289, 297 (×2), 450 (×2), 493, 518; ζ = 1/8*: 15, 25, 77, 162, 175, 267, 301, 330, 439, 447, 488, 530; ζ = 1/4: 33, 60, 120, 151, 215, 240, 311, 379, 423, 437, 476, 549; ζ = 3/8*: 52, 105, 131, 136, 203, 259, 322, 420, 424, 427, 462, 563; ζ = 1/2: 63, 127, 134, 151, 161, 275, 326, 422, 423, 448, 449, 567.", "Along (ζ, ζ, 0), ζ = 0: as above; ζ = 1/8*: 35, 63, 93, 168, 176, 254, 324, 337, 432, 440, 483, 540; ζ = 1/4: 81, 102, 139, 182, 214, 226, 371, 389, 406, 420, 456, 573; ζ = 3/8*: 114, 135, 147, 180, 203, 289, 372, 390, 399, 436, 446, 596; ζ = 1/2: 117, 147, 166 (×2), 212, 318, 348, 385 (×2), 455 (×2), 604.", "Along (0, 0, ζ), ζ = 0: as above; ζ = 1/8*: 14 (×2), 60, 155 (×2), 284, 308 (×2), 448 (×2), 494, 517; ζ = 1/4*: 27 (×2), 118, 132 (×2), 270, 332 (×2), 440 (×2), 495, 513; ζ = 3/8*: 39 (×2), 109 (×2), 169, 246, 358 (×2), 427 (×2), 498, 507; ζ = 1/2: 45 (×2), 98 (×2), 213 (×2), 371 (×2), 419 (×2), 502 (×2)."]}, "run_times": {"this_calculation": ["The learned potential PET-OMat, relaxation, and finite-displacement phonons in a supercell (256 atoms, 24 displacements): 21 s on 4 vCPUs (Intel Xeon).", "phonopy, phonon spectrum and thermal properties from given force constants (4 atoms): 2 s on 4 vCPUs (Intel Xeon).", "phonopy, phonon dispersion from given force constants (4 atoms): 1 s on 4 vCPUs (Intel Xeon).", "Together these used 96 vCPU-seconds."]}}